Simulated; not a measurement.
{"formula": "In2MoO4(TeO3)2", "space_group": "P2_1/c", "property": "point defect", "of": {"defect": "Sb on Te's site", "site": ["Te", "4e", 0.1879, 0.1945, 0.4657]}, "method": {"name": "HSE06 supercell at one k-point, with the atoms held where r²SCAN+rVV10 left them after a search in PBEsol, and corrected for its size", "program": "VASP 6.6.1, with our DFT code for the band gap and the permittivities, and pydefect 0.10.1 for the correction", "known_error": "Twenty donors' levels were 0.13 eV from measured ones on average, but the eight deeper than 0.1 eV were 0.3 off and the worst 1.2."}, "notes": ["VASP then ran HSE06 on four of the defect's structures and on the perfect cell, with the atoms held. Those are the states that were stable in r²SCAN or might become so, and the hybrid hasn't tested any other charge. The valence-band top is the perfect cell's highest level, moved by r²SCAN's step from its k-point to the true top, and the gap of 3.9 eV is HSE06's by our DFT code. These values leave out spin–orbit coupling, which hardly changes the ground state's gap.", "Only the nearest neighbours are listed, so longer bonds may be left out.", "In such a compound of Mo, HSE06's gap may be too wide as well as too narrow, and the levels' depths err with it.", "The remaining notes are on the crystal's structure and ground state.", "In a wide-gap oxide of Ti, V, Nb, Ta, Mo or W, the gap in r²SCAN+rVV10 is typically 0 to 15% below the measured edge of absorption, by our tests."], "structure": {"cell": {"a": 11.97, "b": 5.342, "c": 16.881, "beta": 131.83}, "sites": [["In", "4e", 0.0312, 0.2079, 0.1863], ["In", "4e", 0.1811, 0.7408, 0.1252], ["Mo", "4e", 0.3304, 0.7303, 0.3924], ["Te", "4e", 0.1879, 0.1945, 0.4657], ["Te", "4e", 0.3923, 0.2346, 0.7649], ["O", "4e", 0.0163, 0.1044, 0.9153], ["O", "4e", 0.0824, 0.0486, 0.3256], ["O", "4e", 0.1023, 0.5926, 0.9791], ["O", "4e", 0.189, 0.5306, 0.3732], ["O", "4e", 0.2067, 0.0759, 0.7186], ["O", "4e", 0.2549, 0.5686, 0.779], ["O", "4e", 0.2757, 0.0848, 0.134], ["O", "4e", 0.393, 0.5825, 0.9989], ["O", "4e", 0.3973, 0.5571, 0.2021], ["O", "4e", 0.48, 0.5783, 0.418]], "relaxed_in": "r²SCAN+rVV10", "starting_structure": "a measured one from the Crystallography Open Database"}, "values": {"host_band_gap_eV": 3.92, "stable_charges": [1, -1], "transition_levels": [{"charges": "+1/-1", "above_valence_band_eV": 2.03, "below_conduction_band_eV": 1.89}]}, "ground_state": {"method": "r²SCAN+rVV10", "program": "our DFT code", "energy_above_hull_meV_per_atom": 0, "magnetic_order": "none"}, "notes_on_the_results": {"notes": ["Charges from +1 to −1 were calculated, in a supercell of 120 atoms whose images lie 10.7 Å apart. There, at one mean-value k-point, away from Γ, VASP relaxed eight defect structures with PBEsol, and then, with r²SCAN+rVV10, the best at each charge that the defect held. A relaxation stops, often at its first step in the second functional, once it is predicted to gain under 4 meV more in the first or 8 meV in the second, and that gain is counted. One that runs out of steps may have up to 50 meV left. The size correction (after Kumagai and Oba) uses a static permittivity of 11.9 to 19.5 by axis. Of two sites it is on the one that is lowest at a charge of −1, by 0.04 eV in PBEsol. Its other charges were started only there, and on another site its levels may differ.", "As the Fermi level rises through the gap, the defect's charge goes from +1 to −1. (+1/−1) lies 2.03 eV above the valence-band top and 1.89 eV below the conduction-band bottom. It takes more than one electron at once (negative U), and there the charge 0 lies 0.41 eV higher.", "Counting from the valence-band top, the study from r²SCAN+rVV10's energies, in the same gap, has (+1/−1) at 1.99 eV.", "At a charge of −1, it has 3 O at 2.03 to 2.07 Å, where Te had 3 O at 1.94 Å. At a charge of +1, it has 6 O at 1.96 to 2.08 Å, where Te had 3 O at 1.94 Å, and 2 O atoms have moved 0.6 to 0.7 Å towards the defect's site."]}, "run_times": {"this_property": ["Our DFT code, r²SCAN single point, 2 runs (60 atoms): 42 s (60 k-points) and 2.1 min (12 k-points) on 16 vCPUs (Intel Xeon).", "Our DFT code, r²SCAN single point with band energies, 4 runs (60 atoms): from 67 s (12 k-points, bands at 37 k-points) to 91 s (12 k-points, bands at 20 k-points) on 16 vCPUs (Intel Xeon), summing to 5.1 min.", "Our DFT code, HSE06 single point with band energies (60 atoms, 8 k-points, bands at 1 k-point): 3.9 min on 32 vCPUs (Intel Xeon).", "Our DFT code, r²SCAN DFPT Γ-point phonons, permittivity and Born charges with their ground state (60 atoms, 12 k-points, 144-point k-mesh for the field's response in a reduced basis): 2.1 h on 32 vCPUs (Intel Xeon).", "pydefect, finite-size charge corrections, 18 runs: 2 to 4 s each on 4 vCPUs, summing to 49 s.", "Its runs, timed or not, include those on the perfect crystal, and the semilocal search for the defect's structures."]}}